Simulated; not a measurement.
{"formula": "MnRh14Zn", "space_group": "Amm2", "property": "orbital make-up of the electronic states", "method": {"name": "r²SCAN, with Löwdin's projections of the states", "program": "our DFT code", "known_error": "In our tests on 61 crystals, our DFT code and VASP agreed within 0.05 eV on a centre and 1 point on a share nine times in ten, but another choice of orbitals often changes a share by 10 to 60% of itself, and typically moves a centre by 0.1 eV, or by 0.3 for an early metal's d and 0.7 for a metal's p."}, "notes": ["Our DFT code projects the states on free atoms' orbitals, made orthogonal by Löwdin's method, and our own script averages over energy, so counts and shares are approximate.", "A shell's centre is the mean energy of the middle 80% of its filled states, over all its element's atoms, and its marks are the means around their 10% and 90% points. Its count includes its share of the bonds, so a formally empty shell has one too.", "In our tests against measurement (in arXiv:1505.05245 and arXiv:2007.11150), r²SCAN put the d states of Zn and Cd 1.6 to 3.2 eV too high.", "Energies are from the Fermi level, and states are counted down to −12 eV, or −17 for Zn 3d. A shell may have gaps between its marks, so its centre is a mean and needn't be a level. Weight in a distant band can pull a mark far out, and the centre too.", "Densities of states are of both spins, and are converged to about 5%, except beside narrow peaks and in dips. Those at the Fermi level are averaged over about 0.1 eV, so beside a steep edge they take in its tail.", "The rest of the states lies in shells that aren't named, such as most elements' outer s, or in no orbital, as between the atoms. Most metals' empty p shells aren't projected on, so their neighbours' counts and shares take in part of that weight.", "The remaining notes are on the crystal's structure and ground state.", "r²SCAN can give a metal moments that are too large, or that the real one lacks, and can choose the wrong order."], "structure": {"cell": {"a": 8.768, "b": 5.392, "c": 9.29}, "sites": [["Mn", "2a", 0, 0, 0], ["Rh", "2b", 0.5, 0, 0.1664], ["Rh", "2b", 0.5, 0, 0.6662], ["Rh", "4c", 0.248, 0, 0.833], ["Rh", "4c", 0.2476, 0, 0.3329], ["Rh", "4d", 0, 0.2487, 0.7491], ["Rh", "4e", 0.5, 0.25, 0.9165], ["Rh", "8f", 0.2491, 0.2497, 0.0833], ["Zn", "2a", 0, 0, 0.5003]], "relaxed_in": "r²SCAN", "starting_structure": "a calculated one from the Alexandria database"}, "values": {"filled_shells": {"Mn 3d": {"electrons_per_atom": 5.5, "centre_eV": -2.95, "lower_mark_eV": -4.9, "upper_mark_eV": -0.9}, "Rh 4d": {"electrons_per_atom": 8.2, "centre_eV": -3.02, "lower_mark_eV": -5.4, "upper_mark_eV": -0.6}, "Zn 3d": {"electrons_per_atom": 10.0, "centre_eV": -7.2, "lower_mark_eV": -7.3, "upper_mark_eV": -6.3}}, "states_at_the_fermi_level_per_eV_per_atom": 1.19, "mean_states_per_eV_per_atom_in_ranges_from_the_fermi_level": {"−1.5 to 0 eV": 1.21, "−0.3 to 0 eV": 1.18, "0 to 0.3 eV": 1.31, "0 to 1.5 eV": 0.9}, "shares_at_the_fermi_level_percent": {"Rh 4d": 92, "Mn 3d": 2, "the rest": 5}, "states_at_the_fermi_level_per_eV_per_atom_of_its_element": {"Mn 3d": 0.45, "Rh 4d": 1.26, "Zn 3d": 0.024}}, "ground_state": {"method": "r²SCAN", "program": "our DFT code", "energy_above_hull_meV_per_atom": 44, "magnetic_order": "antiferromagnetic"}, "notes_on_the_results": {"notes": ["Within 1.5 eV of the Fermi level the density of states, per eV and atom and averaged over about 0.1 eV, is highest (1.43) at +0.55 eV. Within 1.5 eV of the Fermi level it is lowest (0.33) at +1.20 eV."]}, "run_times": {"this_property": ["Our DFT code, r²SCAN single point with density of states (32 atoms, 112 k-points, 672-point k-mesh for the density of states, spin-polarised): 15 min on 16 vCPUs (Intel Xeon)."]}}